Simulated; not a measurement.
{"formula": "Ti3V3Au2", "space_group": "Pmm2", "property": "plasma frequency and Fermi velocity", "method": {"name": "r²SCAN", "program": "The DFT code and BoltzTraP2 26.3.1", "known_error": "In our tests on 28 metals, its plasma frequencies missed the measured ones by 13% in the median and were mostly too high, most of all in the magnets Fe and FeSn, at 1.7 and 2.6 times the measured."}, "notes": ["BoltzTraP2 interpolated the bands from 460 irreducible k-points. The sums over the Fermi surface are at 300 K, without spin–orbit coupling, averaged over magnetic domains. The plasma frequency is Drude's, unscreened. All electrons are taken to have one mean free path λ, which isn't calculated. Correlations that make electrons heavier are left out.", "These are the figures of the magnetic order that is given, and can change much with that order.", "The remaining notes are on the crystal's structure and ground state.", "r²SCAN can give a metal moments that are too large, or that the real one lacks, and can choose the wrong order.", "r²SCAN's large moments on V made several metals' volumes over 5% too large in our tests."], "caution": "The crystal's structure or ground state is in some doubt; see the notes after the results.", "structure": {"cell": {"a": 4.985, "b": 5.001, "c": 4.987}, "sites": [["Ti", "1a", 0, 0, 0], ["Ti", "2h", 0.5, 0.2492, 0.2608], ["V", "1a", 0, 0, 0.4992], ["V", "2f", 0.2494, 0.5, 0.7463], ["Au", "1b", 0, 0.5, 0.2493], ["Au", "1c", 0.5, 0, 0.7585]], "relaxed_in": "r²SCAN", "starting_structure": "a calculated one from the Open Quantum Materials Database"}, "values": {"plasma_frequency_eV": 2.54, "rms_fermi_velocity_1e5_m_per_s": 2.31, "resistivity_times_mean_free_path_1e-16_ohm_m2": 19.5, "lowest_plasma_frequency_eV": 2.01, "highest_plasma_frequency_eV": 2.9, "resistivity_times_mean_free_path_along_best_axis_1e-16_ohm_m2": 15.2, "resistivity_times_mean_free_path_along_worst_axis_1e-16_ohm_m2": 28.9, "spin_polarisation_of_current_percent": -17}, "ground_state": {"method": "r²SCAN", "program": "dft", "energy_above_hull_meV_per_atom": 6, "magnetic_order": "ferrimagnetic", "kind_of_order_is_decided_in_this_method": false}, "notes_on_the_results": {"notes": ["The plasma frequency is 2.90 eV along b, 2.62 along c and 2.01 along a, with a root mean square of 2.54.", "The resistivity times λ is 15.2 × 10⁻¹⁶ Ω m² along b, 18.6 along c and 28.9 along a, with a harmonic mean of 19.5.", "The mean plasma frequency is 1.63 eV for the majority spin and 1.95 eV for the minority spin, which add in squares. In these sums the two spins have 0.39 and 0.33 states per eV and atom, with root-mean-square velocities of 2.02 and 2.61 × 10⁵ m/s. With one relaxation time, the current's spin polarisation is 17%, in favour of the minority spin.", "The remaining notes are on the crystal's structure and ground state.", "The magnetic order is undecided, since most of the net moment is that of V spins, alone or in chains or layers, on which the other spins' couplings largely cancel, and no order was obtained that differs only in that these alternate."]}, "run_times": {"this_property": ["r²SCAN single point with band energies, 3 runs (8 atoms, 686 k-points, spin-polarised): from 37 s (bands at 320 k-points) to 2.1 min (bands at 460 k-points) on 16 vCPUs, summing to 4.0 min.", "BoltzTraP2, band interpolation and Boltzmann transport, 2 runs (8 atoms): 8 s (11 bands, 172 irreducible k-points) and 9 s (12 bands, 460 irreducible k-points) on 4 vCPUs (AMD EPYC).", "Together these used 65 vCPU-minutes."]}}